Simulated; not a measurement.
{"formula": "ZnBeS2", "space_group": "Pmc2_1", "property": "refractive index and optical absorption", "method": {"name": "r²SCAN by independent particles, moved to HSE06's gap, without excitons, local fields, phonons or spin–orbit coupling", "program": "dft", "known_error": "In our tests on 54 crystals with direct gaps over 1.2 eV, it missed the refractive index measured below the gap by 3% on average, while Abbe numbers were about a quarter too high, and absorption near the edge was often only half the measured."}, "notes": ["The remaining notes are on the crystal's structure and ground state.", "The gap in r²SCAN is typically 20 to 30% too narrow, by our tests."], "structure": {"cell": {"a": 3.6, "b": 6.298, "c": 5.957}, "sites": [["Zn", "2a", 0, 0.1715, 0], ["Be", "2b", 0.5, 0.34, 0.4966], ["S", "2a", 0, 0.1832, 0.3899], ["S", "2b", 0.5, 0.3545, 0.853]], "relaxed_in": "r²SCAN", "starting_structure": "a calculated one from the Alexandria database"}, "values": {"refractive_index_at_long_wavelengths": 2.26, "electronic_permittivity": 5.11, "refractive_index_at_589_nm": 2.33, "refractive_index_at_589_nm_by_polarisation": {"along a": 2.31, "along b": 2.33, "along c": 2.34}, "birefringence_at_long_wavelengths": 0.035, "birefringence_at_589_nm": 0.039, "abbe_number": 27, "onset_of_direct_absorption_at_1_per_μm_eV": 4.71, "onset_above_band_gap_eV": 0.31, "onset_of_direct_absorption_at_10_per_μm_eV": 5.44, "direct_absorption_at_589_nm_per_μm": 0, "efficiency_of_an_ideal_solar_cell_0.5_μm_thick_by_direct_absorption_percent": 0.0}, "ground_state": {"method": "r²SCAN", "program": "dft", "energy_above_hull_meV_per_atom": 26, "magnetic_order": "none"}, "notes_on_the_results": {"notes": ["Every transition is moved up by 0.63 eV, which makes the least direct gap 4.52 eV, as in HSE06. The band gap in HSE06 is 4.40 eV, and without phonons nothing is absorbed between the two.", "The transition across r²SCAN's least direct gap, at Γ, is allowed: its Kane energy 2|p|²/m is 2.4 eV, as a mean over polarisations (7.2 along a, 0.00 along b and 0.00 along c).", "Some polarisation reaches 1 per μm at 4.55 eV, and at 4.82 eV all of them do, a spread of 0.28 eV. By axis, it is first reached at 4.55 eV along a, 4.74 eV along b and 4.82 eV along c.", "Up to 12 eV, the mean ε₂, smoothed, has a peak of 13 at 7.5 eV.", "The onsets share the error of HSE06's gap. In our tests on crystals other than halides to which it gave 4 to 6 eV, HSE06 missed 14 measured band gaps by 0.4 eV on average, nearly always too narrow, and 28 edges of absorption by as much, either way."]}, "run_times": {"this_property": ["HSE06 single point with band energies (8 atoms, 54 k-points, bands at 4 k-points): 22 s on 16 vCPUs (AMD EPYC).", "r²SCAN single point with independent-particle optics, 2 runs (8 atoms, 128 k-points): 18 s (1 k-point for the optics, 16 empty bands) and 2.2 min (28 empty bands) on 4 vCPUs (AMD EPYC).", "Together these used 16 vCPU-minutes."]}}